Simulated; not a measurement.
{"material": "P6₃/mmc V₂AlC(0001) on Fm-3m LuS(100)", "family": "joints between two conductors", "design": {"substrate": "LuS", "film": "V2AlC", "fit": 1}, "method": "One abrupt interface between two stoichiometric slabs in vacuum, at 0 K, with the film strained to the substrate. Indices are on the axes of each space group's standard setting. Each crystal was relaxed beforehand in r²SCAN+rVV10 in VASP. The learned potential PET-MAD ranked its faces and endings, and with D3 chose the arrangement, and but for magnetic metals and some other magnets set the film's thinning and inner displacements and each slab's far face, which DFT holds as they are. r²SCAN+rVV10 in our DFT code (PAW, 480 eV, dipole correction) relaxed up to 6 Å on each side of the interface, and the same atoms of each slab alone, for up to three pairs of endings. The values are those of the pair with the highest work of separation less the cost of its two cuts, which is the potential's less what the bare slabs gain in DFT.", "check_against_measurements": {"summary": "The works were compared with published values for 30 pairs. The 6 pairs of solid elements, whose values rest on estimated surface energies, were 0.27 J/m² off (root mean square), but the 24 of a metal on a carbide, nitride or boride, mostly measured as liquid drops and then raised by 28% (the median by which the solid metals' calculated surface energies exceed their liquids' measured surface tensions), were 1.3 J/m² too high on average, and their differences hardly beat predicting none (1.15 against 1.26 J/m²). The work functions of 41 faces, nearly all of elements, were 0.31 eV off, and 0.11 eV too low on average. Works between other compounds, and the distance, are unchecked. About a fifth of the library was added after this comparison: most of its magnets, ordered alloys and semimetals, every crystal of over 24 atoms, and those with Pr, Nd or a noble gas.", "properties": {"work of separation": {"bar": "missed, with an error in a change of 1.18 J/m², against a bar of 0.45 and 1.44 for predicting no change", "least_change_taken_as_resolved": "1.45 J/m²"}, "contact potential": {"bar": "missed, with an error in a change of 0.41 eV, against a bar of 0.30 and 0.82 for predicting no change", "least_change_taken_as_resolved": "0.45 eV"}}}, "known_limit": "Where our DFT code holds a lanthanide's 4f shell in the core, it uses pslibrary's PAW files with an added f projector. That projector was set by agreement with VASP, so a repeat in VASP isn't wholly independent.", "warnings": ["The 4f electrons of Lu are held in the core, as for a trivalent atom, by pslibrary's PAW files with an added f projector that was set by agreement with VASP.", "Nothing tests how far the two crystals would react in time, or whether this interface could be grown. Other faces, endings or oxygen contents can give very different values."], "substrate": {"formula": "LuS", "space_group": "Fm-3m", "lattice_lengths_A": [5.339, 5.339, 5.339], "face": "(100)", "cells_in_the_ending": 1, "outer_planes_before_relaxing": "LuS, LuS at 2.7 Å", "on_the_relaxed_bare_face": "each element's outermost atom lies at a depth of 0.0 Å for S and 0.4 Å for Lu", "bare_work_function_eV": 2.44}, "film": {"formula": "V2AlC", "space_group": "P6_3/mmc", "lattice_lengths_A": [2.88, 2.88, 13.097], "face": "(0001)", "cells_in_the_ending": 1, "outer_planes_before_relaxing": "V, C at 1.1 Å, V at 2.3 Å", "on_the_relaxed_bare_face": "each element's outermost atom lies at a depth of 0.0 Å for V, 1.1 Å for C and 4.4 Å for Al", "note": "The lattice lengths are the unstrained crystal's, and the bare levels the strained film's.", "bare_work_function_eV": 4.89}, "fit": "12 cells of V₂AlC(0001) on 6 of LuS(100), with [11-20] along [01-3], in 85.5 Å² and 156 atoms; the film is strained by +3.1% and −3.7% in the plane and +0.3% along its normal", "values": {"work_of_separation_J_per_m2": 2.53, "shortest_distance_across_A": 2.44, "contact_potential_eV": 2.45}, "standard_errors": {}, "definitions": {"work_of_separation_J_per_m2": "The energy to part the interface into two relaxed slabs, with the film still strained.", "shortest_distance_across_A": "The shortest distance between an atom of the substrate and one of the film.", "contact_potential_eV": "The film's work function less the substrate's, on the bare faces that join."}, "search": ["the learned potential PET-MAD, with D3's dispersion, relaxed 32 placings of 2 pairs of endings, and has a work of separation of 2.90 J/m² for this one", "LuS ends, before relaxing and in one cell of its face, in LuS, LuS at 2.7 Å", "V₂AlC ends, before relaxing and in one cell of its face, in V, C at 1.1 Å, V at 2.3 Å"], "other_endings": ["in the same DFT with V₂AlC ending in Al, V at 2.1 Å, which ranks 0.91 J/m² behind: contact potential +1.86 eV and work of separation 1.57 J/m², with a bare work function of 4.30 eV for V₂AlC and Al–Lu nearest across (its joined cell's furthest atom, of Lu, moved 0.54 Å)"], "bonding": "shortest distance across 2.44 Å (V–S, the film's atom first); contacts within 1.17 times their covalent radii and 0.7 Å of both atoms' shortest: V–S 12.9 per nm² at 2.44–3.01 Å, V–Lu 14.0 per nm² at 2.69–3.15 Å", "structure": {"cell_A": [[3.776, 7.551, 0.0], [-7.551, 7.551, 0.0], [0.0, 0.0, 38.4]], "symbols": "Lu S Lu S Lu S Lu S Lu S Lu S Lu S Lu S Lu S Lu S Lu S Lu S Lu S Lu S Lu S Lu S Lu S Lu S Lu S Lu S Lu S Lu S Lu S Lu S Lu S Lu S Lu S Lu S Lu S Lu S Al V C V Al V C V Al V C V Al V C V Al V C V Al V C V Al V C V Al V C V Al V C V Al V C V Al V C V Al V C V Al V C V Al V C V Al V C V Al V C V Al V C V Al V C V Al V C V Al V C V Al V C V Al V C V Al V C V Al V C V", "substrate_atoms": 60, "positions_from_the_learned_potential_A": [[0.0, 11.32, 7.34], [-1.89, 5.66, 7.02], [-1.89, 5.66, 9.85], [-3.78, 3.78, 9.91], [-3.78, 3.78, 12.54], [-1.89, 5.66, 12.54], [-1.89, 5.67, 15.33], [-0.0, 11.33, 15.17], [-3.77, 3.82, 17.8], [-1.85, 5.64, 18.13], [-3.77, 7.55, 7.34], [-1.89, 9.44, 7.02], [-1.89, 9.44, 9.85], [-3.78, 7.55, 9.91], [-3.78, 7.55, 12.54], [-1.89, 9.44, 12.54], [-1.88, 9.43, 15.32], [-3.78, 7.56, 15.2], [-3.75, 7.52, 17.85], [-1.91, 9.5, 18.37], [-3.77, 11.32, 7.34], [-5.66, 5.66, 7.02], [-5.66, 5.66, 9.85], [-3.78, 11.33, 9.91], [-3.78, 11.33, 12.54], [-5.66, 5.66, 12.54], [-1.89, 13.21, 15.2], [-3.77, 11.31, 15.17], [-3.84, 11.38, 17.79], [-1.91, 13.19, 17.8], [-3.77, 15.1, 7.34], [-5.66, 9.44, 7.02], [-5.66, 9.44, 9.85], [-0.0, 0.0, 9.91], [0.0, 0.0, 12.54], [-5.66, 9.44, 12.54], [-5.67, 9.44, 15.27], [3.77, 7.56, 15.22], [-3.77, 15.09, 17.95], [-5.66, 9.44, 17.95], [0.0, 3.77, 7.34], [1.89, 5.66, 7.02], [1.89, 5.66, 9.85], [-0.0, 3.78, 9.91], [0.0, 3.78, 12.54], [1.89, 5.66, 12.54], [1.89, 5.66, 15.25], [-0.01, 3.78, 15.16], [0.03, 3.74, 17.78], [1.87, 5.7, 17.91], [0.0, 7.55, 7.34], [-1.89, 1.89, 7.02], [-1.89, 1.89, 9.85], [-0.0, 7.55, 9.91], [0.0, 7.55, 12.54], [-1.89, 1.89, 12.54], [1.88, 9.44, 15.27], [0.0, 7.55, 15.18], [-0.07, 7.59, 17.79], [1.87, 9.45, 17.97], [-0.03, 1.89, 31.38], [0.1, 0.22, 29.17], [-6.08, 8.62, 28.05], [0.01, 1.91, 26.91], [-7.41, 7.8, 24.76], [0.0, 1.98, 22.62], [-6.1, 8.64, 21.57], [0.06, 0.2, 20.61], [-1.6, 4.41, 31.38], [-1.48, 2.74, 29.17], [-0.1, 3.58, 28.05], [-1.56, 4.43, 26.91], [-1.44, 2.76, 24.76], [-1.56, 4.42, 22.56], [-0.11, 3.59, 21.39], [-1.49, 2.69, 20.3], [-3.18, 6.93, 31.38], [-3.05, 5.26, 29.17], [-1.68, 6.1, 28.05], [-3.14, 6.94, 26.91], [-3.01, 5.28, 24.76], [-3.12, 6.92, 22.59], [-1.68, 6.11, 21.45], [-3.04, 5.28, 20.32], [-4.75, 9.44, 31.38], [-4.62, 7.77, 29.17], [-3.25, 8.62, 28.05], [-4.71, 9.46, 26.91], [-4.58, 7.8, 24.76], [-4.71, 9.5, 22.62], [-3.26, 8.6, 21.51], [-4.7, 7.78, 20.48], [2.49, 6.93, 31.38], [2.61, 5.26, 29.17], [-3.57, 13.65, 28.05], [2.53, 6.94, 26.91], [-4.9, 12.83, 24.76], [2.5, 6.9, 22.63], [-3.57, 13.6, 21.49], [2.61, 5.27, 20.27], [0.91, 9.44, 31.38], [1.04, 7.77, 29.17], [2.41, 8.62, 28.05], [0.95, 9.46, 26.91], [1.08, 7.8, 24.76], [0.94, 9.49, 22.61], [2.39, 8.65, 21.56], [1.11, 7.79, 20.39], [-0.66, 11.96, 31.38], [-0.53, 10.29, 29.17], [-2.94, 3.58, 28.05], [-4.39, 4.43, 26.91], [-0.49, 10.31, 24.76], [-4.4, 4.43, 22.56], [-2.94, 3.58, 21.42], [-0.58, 10.24, 20.38], [-6.01, 6.93, 31.38], [-2.11, 12.81, 29.17], [-4.51, 6.1, 28.05], [-5.97, 6.94, 26.91], [-2.06, 12.83, 24.76], [-5.95, 6.9, 22.64], [-4.51, 6.09, 21.45], [-2.12, 12.86, 20.22], [1.23, 4.41, 31.38], [1.35, 2.74, 29.17], [-4.82, 11.13, 28.05], [1.27, 4.43, 26.91], [-6.16, 10.31, 24.76], [1.27, 4.43, 22.54], [-4.82, 11.13, 21.41], [-6.18, 10.22, 20.29], [-0.35, 6.93, 31.38], [-0.22, 5.26, 29.17], [1.15, 6.1, 28.05], [-0.3, 6.94, 26.91], [-0.18, 5.28, 24.76], [-0.31, 6.93, 22.58], [1.14, 6.1, 21.4], [-0.28, 5.29, 20.3], [-1.92, 9.44, 31.38], [-1.79, 7.77, 29.17], [-0.42, 8.62, 28.05], [-1.88, 9.46, 26.91], [-1.75, 7.8, 24.76], [-1.87, 9.46, 22.62], [-0.41, 8.59, 21.48], [-1.81, 7.81, 20.33], [-3.49, 11.96, 31.38], [-3.37, 10.29, 29.17], [-1.99, 11.13, 28.05], [-3.45, 11.98, 26.91], [-3.32, 10.31, 24.76], [-3.45, 11.96, 22.56], [-2.0, 11.15, 21.42], [-3.33, 10.23, 20.37]], "relaxed_positions_A": [[0.0, 11.32, 7.34], [-1.89, 5.66, 7.02], [-1.89, 5.66, 9.85], [-3.78, 3.78, 9.91], [-3.78, 3.78, 12.54], [-1.89, 5.66, 12.54], [-1.87, 5.66, 15.38], [0.02, 11.31, 15.16], [-3.76, 3.77, 17.79], [-1.81, 5.53, 18.16], [-3.77, 7.55, 7.34], [-1.89, 9.44, 7.02], [-1.89, 9.44, 9.85], [-3.78, 7.55, 9.91], [-3.78, 7.55, 12.54], [-1.89, 9.44, 12.54], [-1.87, 9.41, 15.37], [-3.76, 7.54, 15.17], [-3.66, 7.43, 17.81], [-1.91, 9.47, 18.36], [-3.77, 11.32, 7.34], [-5.66, 5.66, 7.02], [-5.66, 5.66, 9.85], [-3.78, 11.33, 9.91], [-3.78, 11.33, 12.54], [-5.66, 5.66, 12.54], [-1.85, 13.21, 15.25], [-3.76, 11.31, 15.15], [-3.78, 11.39, 17.77], [-1.87, 13.18, 17.81], [-3.77, 15.1, 7.34], [-5.66, 9.44, 7.02], [-5.66, 9.44, 9.85], [-0.0, 0.0, 9.91], [0.0, 0.0, 12.54], [-5.66, 9.44, 12.54], [-5.62, 9.42, 15.34], [3.79, 7.55, 15.22], [-3.73, 15.07, 17.93], [-5.57, 9.38, 18.03], [0.0, 3.77, 7.34], [1.89, 5.66, 7.02], [1.89, 5.66, 9.85], [-0.0, 3.78, 9.91], [0.0, 3.78, 12.54], [1.89, 5.66, 12.54], [1.87, 5.65, 15.28], [0.0, 3.74, 15.16], [0.08, 3.7, 17.78], [1.9, 5.66, 17.87], [0.0, 7.55, 7.34], [-1.89, 1.89, 7.02], [-1.89, 1.89, 9.85], [-0.0, 7.55, 9.91], [0.0, 7.55, 12.54], [-1.89, 1.89, 12.54], [1.87, 9.4, 15.32], [0.01, 7.53, 15.17], [-0.09, 7.51, 17.79], [1.88, 9.4, 17.98], [-0.03, 1.93, 31.37], [0.09, 0.26, 29.17], [-6.09, 8.66, 28.04], [0.01, 1.95, 26.91], [-7.42, 7.84, 24.75], [-0.03, 1.99, 22.64], [-6.14, 8.67, 21.56], [0.02, 0.21, 20.6], [-1.61, 4.45, 31.37], [-1.48, 2.78, 29.17], [-0.11, 3.62, 28.04], [-1.57, 4.47, 26.91], [-1.44, 2.8, 24.75], [-1.59, 4.46, 22.57], [-0.14, 3.61, 21.4], [-1.52, 2.72, 20.3], [-3.18, 6.97, 31.37], [-3.05, 5.3, 29.17], [-1.68, 6.14, 28.04], [-3.14, 6.99, 26.91], [-3.01, 5.32, 24.75], [-3.17, 6.96, 22.59], [-1.72, 6.14, 21.44], [-3.07, 5.29, 20.31], [-4.75, 9.48, 31.37], [-4.63, 7.81, 29.17], [-3.26, 8.66, 28.04], [-4.71, 9.5, 26.91], [-4.59, 7.84, 24.75], [-4.74, 9.51, 22.62], [-3.3, 8.63, 21.5], [-4.73, 7.82, 20.43], [2.48, 6.97, 31.37], [2.61, 5.3, 29.17], [-3.57, 13.69, 28.04], [2.52, 6.99, 26.91], [-4.9, 12.87, 24.75], [2.48, 6.94, 22.64], [-3.59, 13.61, 21.48], [2.57, 5.31, 20.24], [0.91, 9.48, 31.37], [1.04, 7.81, 29.17], [2.41, 8.66, 28.04], [0.95, 9.5, 26.91], [1.08, 7.84, 24.75], [0.91, 9.52, 22.62], [2.36, 8.69, 21.56], [1.05, 7.82, 20.41], [-0.66, 12.0, 31.37], [-0.54, 10.33, 29.17], [-2.94, 3.62, 28.04], [-4.4, 4.47, 26.91], [-0.5, 10.35, 24.75], [-4.44, 4.46, 22.56], [-2.97, 3.61, 21.43], [-0.59, 10.26, 20.38], [-6.01, 6.97, 31.37], [-2.11, 12.85, 29.17], [-4.51, 6.14, 28.04], [-5.97, 6.99, 26.91], [-2.07, 12.87, 24.75], [-5.99, 6.94, 22.63], [-4.54, 6.12, 21.42], [-2.14, 12.88, 20.22], [1.22, 4.45, 31.37], [1.35, 2.78, 29.17], [-4.83, 11.18, 28.04], [1.27, 4.47, 26.91], [-6.16, 10.35, 24.75], [1.25, 4.46, 22.54], [-4.85, 11.15, 21.4], [-6.22, 10.25, 20.32], [-0.35, 6.97, 31.37], [-0.22, 5.3, 29.17], [1.15, 6.14, 28.04], [-0.31, 6.99, 26.91], [-0.18, 5.32, 24.75], [-0.34, 6.96, 22.59], [1.11, 6.12, 21.4], [-0.31, 5.3, 20.3], [-1.92, 9.48, 31.37], [-1.8, 7.81, 29.17], [-0.42, 8.66, 28.04], [-1.88, 9.5, 26.91], [-1.75, 7.84, 24.75], [-1.91, 9.49, 22.63], [-0.45, 8.63, 21.5], [-1.83, 7.85, 20.34], [-3.5, 12.0, 31.37], [-3.37, 10.33, 29.17], [-2.0, 11.18, 28.04], [-3.45, 12.02, 26.91], [-3.33, 10.35, 24.75], [-3.48, 11.99, 22.55], [-2.03, 11.17, 21.41], [-3.37, 10.25, 20.36]], "largest_force_eV_per_A": 0.042}, "run_times": ["structure search with the learned potential PET-MAD and D3 (156 atoms): 192 s on 16 vCPUs (AMD EPYC).", "r²SCAN+rVV10 relaxation of a slab in our DFT code, 3 runs (60 to 156 atoms): 139 to 1,754 s each on 16 vCPUs (AMD EPYC).", "r²SCAN+rVV10 single point of a slab in our DFT code, 3 runs (60 to 156 atoms): 110 to 2,741 s each on 16 vCPUs (AMD EPYC, Intel Xeon).", "r²SCAN+rVV10 relaxation of a slab in our DFT code, 2 runs (96 atoms): 46 to 114 s each on 16 vCPUs (AMD EPYC).", "r²SCAN+rVV10 single point of a slab in our DFT code, 2 runs (96 atoms): 41 to 140 s each on 16 vCPUs (AMD EPYC)."]}